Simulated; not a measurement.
{"material": "amorphous SiO₂/largely crystalline HfO₂ with an oxide layer of 50% Mg and 50% Ti", "family": "dipole layers between amorphous silica and largely crystalline hafnia", "design": {"dopant": "Mg", "codopant": "Ti", "share": 50}, "added_cations_1e14_per_cm2": {"Mg": 3.63, "Ti": 3.63}, "method": "Learned potentials made this structure. NEP89 quenched the two films, and PET-MAD relaxed them, and then, with every mass set to 25 u, melted the middle of the stack at 5000 K, held it at 3200 K for 4.5 ps, cooled it to 1400 K in 9 ps and then to 100 K, and relaxed it. r²SCAN at 500 eV (PAW, Γ point, dipole correction) then relaxed it for up to 12 steps, towards 0.12 eV/Å. Atoms tagged 0 stayed where the potentials put them, and those tagged 2 moved as one body. The undoped stacks' and crystalline oxides' values were calculated beforehand in the DFT code, with the same PAW files. A threshold shift is the vacuum step of a blank, which is the same stack with a layer of HfO₂, less this stack's.", "check_against_measurements": "This method missed its check: for six elements, differences between mean shifts were 0.32 V off, where 0.25 was allowed and predicting no change gives 0.44. That supports a large change's direction, and not its size. The other quantities are unchecked. Measured with Ti alone, in other stacks: about +0.25 V for 1 nm of its oxide (Maeng et al., Applied Physics Letters 96, 082905, 2010).", "limits": "There is no silicon channel, gate metal or fixed charge, and the layer was put at the interface by hand. The potentials have no explicit long-range electrostatics. PET-MAD's energies favour large dipoles more than r²SCAN's do, so it probably exaggerates differences between layers. The slab's free faces can set its gap. The melt's height is fixed by an assumed volume for each oxide, which the added thickness mostly repeats.", "note": "This is one small glass. Its step scatters from glass to glass by 0.6 to 1.2 V, depending on the layer, so only the mean of many is a prediction. A state's shares are as the DFT code divides it among the atoms, and another division would give other shares.", "zero_of_the_shifts": "The blank only adds HfO₂ to HfO₂, which should shift nothing, yet its vacuum step lies 0.26 ± 0.05 V from that of the stack with no layer, for an unknown cause. So the zero of these shifts is unsure by about that much, and those from the blank were mostly more negative than the measured ones. This layer's mean shift is negative from the blank and positive from the stack with no layer, so the calculation doesn't show which way it moves a threshold.", "threshold_shift_of_all_cells_V": {"mean": -0.203, "standard_error": 0.084, "cells": 128, "mean_from_the_stack_with_no_layer": 0.062}, "r2SCAN": {"vacuum_step_hafnia_less_silica_eV": -1.435, "slab_gap_eV": 2.871, "highest_filled_state_shares": {"O": 0.95, "Si": 0.0, "Hf": 0.05, "Ti": 0.0, "Mg": 0.0}, "lowest_empty_state_shares": {"O": 0.22, "Si": 0.0, "Hf": 0.03, "Ti": 0.74, "Mg": 0.01}, "threshold_shift_V": 0.551, "largest_force_left_eV_per_angstrom": 0.088, "dopants": {"Mg": {"effective_coordination_number": 4.24, "oxygen_bond_angstrom": 2.021, "share_of_its_oxygens_on_Si": 0.27, "share_of_its_oxygens_on_Hf": 0.6}, "Ti": {"effective_coordination_number": 4.57, "oxygen_bond_angstrom": 1.881, "share_of_its_oxygens_on_Si": 0.2, "share_of_its_oxygens_on_Hf": 0.6}}, "Si_O_Si_bridges": 45, "oxygens_on_one_Si": 7, "O_O_bonds": 0}, "structure_from_the_learned_potentials": {"cell_angstrom": [10.5, 10.5, 28.0], "elements": "O Si O O O O Si O O O Si O O Si O O Si Si Si O O Si O O O Si Si O Si O O O Si O O Si Si O O Si O Si O Si O O O O Si Si O O Si O O Si O O Si O O O O O O O Si O O O Si O O O Hf O O O O O Hf O O Hf O O Hf O O O Hf O O O Hf O O O Hf O Hf O O O O O O O O O O O Hf O O Hf Hf Hf O O Hf O O Hf Hf Hf Hf Hf Hf Hf O O O Hf Hf Hf O O O O O O Hf O O O O Ti O Mg O Ti O Ti O Mg O Mg O O Mg Ti O O", "tags": "01001000101100110111010010110011010010011000100000010010000101110110111111221222111211221221211221211122211212222211212222212122211111112111121211111111111111111111", "positions_angstrom": [[7.891, 5.193, 6.349], [9.314, 1.752, 10.585], [6.822, 0.282, 8.078], [1.609, 0.13, 8.029], [1.886, 1.988, 10.208], [0.536, 1.276, 5.907], [8.693, 3.921, 7.013], [8.406, 7.182, 8.05], [2.164, 4.506, 14.425], [0.491, 7.145, 7.942], [8.881, 4.848, 10.048], [7.872, 1.985, 9.83], [2.058, 3.404, 5.399], [9.74, 7.282, 8.988], [9.913, 6.107, 10.079], [7.158, 8.828, 9.763], [4.563, 2.6, 8.287], [2.902, 7.284, 11.947], [3.292, 4.456, 13.258], [7.466, 5.56, 10.274], [5.439, 8.671, 7.782], [8.509, 9.138, 10.58], [3.94, 5.146, 5.26], [1.858, 6.798, 5.669], [3.598, 6.021, 12.773], [4.308, 0.776, 5.958], [6.074, 5.638, 11.033], [8.492, 8.196, 11.911], [6.03, 9.64, 8.932], [7.02, 7.79, 5.876], [6.303, 9.454, 12.49], [4.186, 2.714, 9.839], [7.302, 1.797, 8.344], [9.787, 8.721, 9.697], [4.41, 7.724, 5.514], [0.564, 7.515, 6.346], [7.081, 8.052, 12.707], [9.622, 7.086, 5.718], [4.414, 2.258, 5.21], [4.855, 9.843, 11.831], [8.657, 0.125, 11.115], [1.221, 1.483, 8.831], [6.127, 2.892, 8.385], [3.434, 6.524, 5.996], [10.166, 1.69, 11.983], [3.928, 3.719, 7.333], [5.436, 10.142, 5.601], [4.317, 1.161, 7.55], [8.194, 6.815, 6.469], [3.628, 3.622, 5.744], [8.135, 2.38, 7.06], [6.369, 5.423, 14.83], [0.884, 2.815, 6.328], [3.536, 6.479, 7.606], [10.173, 1.361, 9.247], [1.424, 10.497, 6.407], [8.848, 4.271, 8.573], [2.868, 0.084, 5.671], [5.616, 8.594, 6.165], [9.337, 3.644, 11.0], [0.703, 9.109, 6.088], [6.156, 6.906, 12.063], [4.532, 3.655, 13.94], [5.025, 10.096, 10.194], [10.112, 3.799, 6.239], [2.543, 4.665, 9.517], [3.42, 6.019, 9.233], [1.507, 2.741, 7.844], [4.911, 5.804, 9.898], [4.334, 0.49, 12.861], [2.8, 3.31, 10.4], [2.721, 7.056, 10.338], [4.987, 8.886, 18.244], [6.406, 6.201, 19.136], [9.926, 0.658, 21.261], [8.179, 10.041, 20.974], [1.43, 8.778, 18.176], [6.427, 9.719, 22.786], [8.177, 7.318, 20.782], [8.174, 2.068, 20.774], [6.0, 4.6, 16.77], [10.228, 9.664, 14.143], [9.678, 3.686, 19.187], [4.676, 8.572, 22.363], [10.046, 6.529, 18.814], [6.391, 3.393, 18.41], [1.175, 8.574, 22.366], [1.175, 4.795, 20.976], [1.341, 4.771, 17.32], [4.675, 10.042, 20.971], [8.175, 3.319, 22.36], [2.99, 0.728, 19.131], [8.176, 4.793, 20.974], [7.621, 2.335, 13.45], [8.162, 7.032, 18.51], [2.927, 2.027, 22.73], [2.93, 7.278, 22.739], [6.03, 4.34, 11.987], [6.426, 5.907, 21.265], [3.12, 3.477, 19.253], [1.121, 0.209, 18.396], [6.57, 3.042, 15.587], [4.674, 4.794, 20.975], [6.422, 7.279, 22.734], [6.425, 2.027, 22.728], [2.802, 6.36, 19.036], [4.179, 3.575, 16.898], [4.672, 7.319, 20.779], [2.156, 7.299, 15.792], [4.674, 2.068, 20.774], [9.922, 2.026, 22.733], [1.175, 10.043, 20.973], [2.925, 0.658, 21.259], [1.172, 7.321, 20.784], [1.398, 2.15, 17.502], [8.243, 2.42, 18.728], [8.177, 8.571, 22.365], [8.328, 6.193, 15.037], [2.924, 9.72, 22.786], [1.172, 2.07, 20.776], [4.674, 3.319, 22.36], [9.927, 9.718, 22.79], [9.923, 7.276, 22.742], [1.293, 6.883, 17.797], [9.925, 5.909, 21.268], [1.154, 3.51, 18.966], [1.174, 3.321, 22.362], [6.428, 0.656, 21.258], [2.924, 5.909, 21.267], [6.105, 10.082, 17.174], [9.872, 0.804, 19.165], [4.804, 6.284, 16.869], [6.455, 0.819, 18.854], [2.386, 3.474, 16.111], [4.639, 7.091, 18.703], [4.487, 2.196, 18.579], [6.425, 4.467, 22.788], [7.84, 8.637, 17.436], [10.01, 7.402, 15.517], [4.935, 9.215, 15.461], [7.876, 5.703, 16.976], [9.925, 4.466, 22.79], [3.898, 0.298, 14.81], [2.924, 4.467, 22.79], [1.555, 7.558, 12.868], [4.678, 0.979, 16.722], [2.32, 1.683, 15.076], [6.426, 3.839, 13.711], [7.554, 0.172, 15.674], [4.131, 7.442, 15.465], [2.191, 9.711, 14.696], [0.708, 0.589, 15.05], [8.79, 2.405, 16.868], [1.061, 8.135, 14.529], [8.693, 4.757, 13.841], [9.51, 3.242, 12.954], [2.747, 3.673, 11.958], [8.992, 9.225, 15.846], [9.872, 1.767, 14.546], [3.837, 8.591, 12.098], [9.169, 0.381, 12.976], [8.032, 1.902, 15.33], [0.125, 10.419, 16.58], [7.528, 7.864, 14.251]]}, "structure_after_r2SCAN": {"cell_angstrom": [10.5, 10.5, 28.0], "elements": "O Si O O O O Si O O O Si O O Si O O Si Si Si O O Si O O O Si Si O Si O O O Si O O Si Si O O Si O Si O Si O O O O Si Si O O Si O O Si O O Si O O O O O O O Si O O O Si O O O Hf O O O O O Hf O O Hf O O Hf O O O Hf O O O Hf O O O Hf O Hf O O O O O O O O O O O Hf O O Hf Hf Hf O O Hf O O Hf Hf Hf Hf Hf Hf Hf O O O Hf Hf Hf O O O O O O Hf O O O O Ti O Mg O Ti O Ti O Mg O Mg O O Mg Ti O O", "tags": "01001000101100110111010010110011010010011000100000010010000101110110111111221222111211221221211221211122211212222211212222212122211111112111121211111111111111111111", "positions_angstrom": [[7.891, 5.193, 6.349], [9.317, 1.765, 10.554], [6.822, 0.282, 8.078], [1.609, 0.13, 8.029], [1.857, 2.017, 10.209], [0.536, 1.276, 5.907], [8.693, 3.921, 7.013], [8.406, 7.182, 8.05], [1.686, 4.554, 14.207], [0.491, 7.145, 7.942], [8.891, 4.805, 10.06], [7.868, 2.024, 9.824], [2.058, 3.404, 5.399], [9.74, 7.282, 8.988], [9.863, 6.109, 10.089], [7.123, 8.769, 9.737], [4.563, 2.6, 8.287], [2.759, 7.405, 11.89], [2.941, 4.621, 13.199], [7.443, 5.37, 10.424], [5.439, 8.671, 7.782], [8.464, 9.102, 10.552], [3.94, 5.146, 5.26], [1.858, 6.798, 5.669], [3.384, 6.205, 12.889], [4.308, 0.776, 5.958], [5.97, 5.578, 10.977], [8.419, 8.16, 11.882], [6.03, 9.64, 8.932], [7.02, 7.79, 5.876], [6.236, 9.378, 12.487], [4.142, 2.741, 9.824], [7.302, 1.797, 8.344], [9.774, 8.716, 9.703], [4.41, 7.724, 5.514], [0.564, 7.515, 6.346], [7.011, 7.963, 12.675], [9.622, 7.086, 5.718], [4.414, 2.258, 5.21], [4.827, 9.87, 11.808], [8.563, 0.108, 11.026], [1.221, 1.483, 8.831], [6.127, 2.892, 8.385], [3.434, 6.524, 5.996], [10.132, 1.602, 11.963], [3.928, 3.719, 7.333], [5.436, 10.142, 5.601], [4.317, 1.161, 7.55], [8.194, 6.815, 6.469], [3.628, 3.622, 5.744], [8.135, 2.38, 7.06], [6.536, 4.974, 14.464], [0.884, 2.815, 6.328], [3.536, 6.479, 7.606], [10.167, 1.344, 9.22], [1.424, 10.497, 6.407], [8.848, 4.271, 8.573], [2.868, 0.084, 5.671], [5.616, 8.594, 6.165], [9.43, 3.586, 10.956], [0.703, 9.109, 6.088], [6.068, 6.826, 12.032], [4.1, 3.844, 14.006], [5.029, 10.117, 10.179], [10.112, 3.799, 6.239], [2.515, 4.7, 9.417], [3.401, 6.047, 9.194], [1.507, 2.741, 7.844], [4.917, 5.873, 9.781], [4.344, 0.577, 12.786], [2.745, 3.368, 10.328], [2.698, 7.072, 10.302], [4.505, 8.658, 17.886], [5.956, 6.071, 18.864], [9.46, 0.602, 20.945], [7.713, 9.986, 20.658], [1.004, 8.723, 17.947], [5.961, 9.664, 22.47], [7.712, 7.262, 20.466], [7.708, 2.013, 20.459], [5.694, 4.316, 16.388], [9.96, 9.502, 14.066], [9.241, 3.55, 18.899], [4.21, 8.516, 22.047], [9.609, 6.381, 18.618], [5.975, 3.237, 18.092], [0.709, 8.518, 22.051], [0.709, 4.74, 20.661], [0.916, 4.728, 16.998], [4.21, 9.987, 20.656], [7.709, 3.263, 22.045], [2.561, 0.652, 18.84], [7.71, 4.737, 20.658], [7.467, 2.459, 13.231], [7.718, 6.877, 18.272], [2.461, 1.971, 22.414], [2.464, 7.222, 22.423], [5.561, 4.266, 11.812], [5.96, 5.851, 20.95], [2.661, 3.389, 18.981], [0.698, 0.137, 18.21], [5.905, 2.591, 15.196], [4.208, 4.739, 20.659], [5.957, 7.223, 22.418], [5.959, 1.971, 22.412], [2.33, 6.248, 18.692], [3.777, 3.467, 16.682], [4.206, 7.264, 20.463], [1.925, 7.245, 15.603], [4.208, 2.013, 20.458], [9.456, 1.97, 22.417], [0.709, 9.988, 20.658], [2.459, 0.602, 20.944], [0.706, 7.266, 20.468], [0.963, 2.099, 17.212], [7.881, 2.273, 18.412], [7.711, 8.516, 22.049], [8.336, 5.991, 14.966], [2.458, 9.664, 22.471], [0.706, 2.015, 20.461], [4.208, 3.263, 22.044], [9.462, 9.662, 22.474], [9.457, 7.22, 22.427], [0.761, 6.862, 17.458], [9.459, 5.853, 20.952], [0.733, 3.538, 18.652], [0.708, 3.266, 22.047], [5.962, 0.6, 20.943], [2.458, 5.854, 20.951], [5.72, 9.902, 16.992], [9.357, 0.722, 18.841], [4.583, 6.07, 16.456], [6.005, 0.671, 18.623], [2.005, 3.439, 15.837], [4.187, 6.851, 18.323], [4.056, 2.111, 18.306], [5.959, 4.412, 22.472], [7.412, 8.519, 17.258], [9.835, 7.333, 15.716], [4.647, 9.123, 15.176], [7.504, 5.524, 16.785], [9.459, 4.411, 22.474], [3.629, 0.252, 14.665], [2.458, 4.412, 22.474], [1.35, 7.68, 12.677], [4.263, 0.822, 16.535], [1.993, 1.637, 14.828], [5.964, 3.573, 13.457], [7.242, 0.078, 15.568], [3.873, 7.312, 15.105], [1.906, 9.662, 14.579], [0.416, 0.517, 14.955], [8.202, 2.683, 16.484], [0.839, 8.108, 14.388], [9.325, 4.851, 13.896], [9.538, 3.209, 12.949], [2.598, 3.857, 11.837], [8.643, 9.084, 15.702], [9.522, 1.582, 14.421], [3.722, 8.688, 12.065], [9.074, 0.273, 12.858], [7.622, 1.794, 15.075], [-0.268, 10.342, 16.428], [7.462, 7.686, 14.206]]}, "run_times": ["melt and quench of 2 cells with the learned potential PET-MAD, 64 runs (164 atoms): 3,174 to 5,339 s each on 4 vCPUs (AMD EPYC, Intel Xeon).", "r²SCAN relaxation, 128 runs (164 atoms): 105 to 850 s each on 16 vCPUs (AMD EPYC, Intel Xeon).", "HSE06 single point, 4 runs (164 atoms): 424 to 1,184 s each on 16 vCPUs (AMD EPYC, Intel Xeon)."]}